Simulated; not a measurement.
{"formula": "Pd9PtSn2", "space_group": "P4/mmm", "property": "Mössbauer parameters", "of": {"nucleus": "119Sn"}, "method": {"name": "r²SCAN", "program": "dft", "known_error": "In our tests its isomer shifts missed 27 measured ones by 0.12 mm/s on average, and its splittings were typically a quarter off, and too large for tin(II)."}, "notes": ["The parameters are for atoms at rest. Velocities are for the γ ray of 23.87 keV. The splitting has the sign of eQVzz, for the excited level's tabulated quadrupole moment Q of −132 mb (Stone, IAEA, INDC(NDS)-0833, 2021).", "The isomer shift is against CaSnO₃ or SnO₂, from the density at the nucleus by a straight line that is fitted to the measured shifts of 27 sites. How well it ranks similar crystals hasn't been tested.", "Spin–orbit coupling is left out, which can move the gradients at and beside Pt and Sn. In our tests it moved some heavy elements' by next to nothing, and Bi's in Bi₂Se₃ by over half."], "structure": {"cell": {"a": 3.996, "c": 11.764}, "sites": [["Pd", "1a", 0, 0, 0], ["Pd", "2e", 0, 0.5, 0.5], ["Pd", "2g", 0, 0, 0.3314], ["Pd", "4i", 0, 0.5, 0.1651], ["Pt", "1c", 0.5, 0.5, 0], ["Sn", "2h", 0.5, 0.5, 0.3291]], "relaxed_in": "r²SCAN", "starting_structure": "a calculated one from the Alexandria database"}, "values": {"sites": {"Sn": {"isomer_shift_mm_per_s": 1.55, "quadrupole_splitting_mm_per_s": 0.15, "Vzz_1e21_V_per_m2": -1.79, "asymmetry": 0, "Vzz_axis": "along c"}}}, "ground_state": {"method": "r²SCAN", "program": "dft", "energy_above_hull_meV_per_atom": 23, "magnetic_order": "none"}, "notes_on_the_results": {"notes": ["By Löwdin's projections, Sn's valence shell holds 1.37 s and 2.51 p electrons, of which the p orbital along the axis of Vzz holds 0.86 electrons, and the two across it 0.83 each on average. These counts move charge from anions to cations, so they compare only between sites with like neighbours, and to about 0.03 electron. In our tests an imbalance of under 0.2 electron followed the gradient poorly. In a few test crystals an s electron was worth about +3.6 mm/s of shift, and a p electron −0.4."]}, "run_times": {"this_property": ["r²SCAN single point with electric field gradients (12 atoms, 968 k-points): 10 s on 16 vCPUs (AMD EPYC).", "r²SCAN single point with electric field gradients (12 atoms, 486 k-points): 30 s on 4 vCPUs (AMD EPYC).", "r²SCAN single point (12 atoms, 486 k-points): 41 s on 4 vCPUs (AMD EPYC).", "Together these used 7.4 vCPU-minutes."]}}